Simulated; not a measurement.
{"step": "AlHF* → AlF* + H*", "face": "NiAl(110)", "about": "Part of a network of reactions for the thermal atomic layer deposition of NiAl on itself. The slab was cut from the crystal at rev-vdW-DF2's lattice (a = 2.881 Å), and is 6.2 Å thick, with its lowest 50% of atoms held and Al and Ni outermost. In rev-vdW-DF2 it had the lowest surface energy of 8 endings of 5 low-index faces that aren't polar, each in its smallest cell, at chemical potentials midway between those of the film's equilibria with its two neighbouring solids. In rev-vdW-DF2's tests of this slab with Cl, CO and an adatom, a finer k-mesh than the energies' moved an energy of adsorption by up to 0.02 eV (1.2%), a wider cell (where the site was the same) by 0.01 eV (1.1%), and more held layers by 0.04 eV (2.9%), where the percentages are of those energies' mean size.", "method": "Plane-wave PAW DFT in our DFT code. rev-vdW-DF2 made the structures and vibrations, from starts that learned potentials proposed, and r²SCAN+rVV10, optB88-vdW and RPBE are single points on those structures. optB88-vdW is close kin to rev-vdW-DF2, so their agreement shows little, and RPBE has no dispersion, so it binds large fragments too weakly. A star marks what is adsorbed. Each fragment is alone in its cell on a clean face, where a film that grows is crowded and rough. Energies are electronic, with no zero-point energy unless they say so. The slab is Al32Ni32, with its lowest 32 atoms held, in a cell of 0.94 nm² by 22.5 Å, with a dipole correction. Its k-mesh is 2×2 shifted for structures and 3×3 for energies, which are extrapolated from a Gaussian smearing of 0.2 eV. Each energy had a search for lower electronic states. rev-vdW-DF2's also tested for a magnet, and the other methods have spin only where it found one. Wavenumbers are with the slab held still, so by the reduced mass the stretch of a bond to one of its atoms is too low, by up to about half where that atom is much the lighter. Reactants and products are each at their lowest found, and apart, from runs that aren't among those timed here. Atoms count as bonded within 1.22 times the sum of their covalent radii plus 0.1 Å, and hollows of different stacking aren't told apart.", "search": "The learned potential PET-MAD began 18 scans and 40 guesses with the bonds half made, and refined the lowest, which it also tried at 24 other places. Another learned potential climbed from 32 copies of the lowest tops. DFT tried 1 of the lowest paths, and a lower one may exist. Moves between sites and conformers are taken to be faster than the step. One calculator jumped between all these structures, which is the likely cause of any warning on its trajectory's energy.", "known_errors": ["Against 15 barriers of small molecules on Ru, Rh, Ir and NiAl, derived from measurements (three are those of functionals that match molecular beams, one of them RPBE), the mean absolute error was 0.41 eV (46% of the mean size) in rev-vdW-DF2, 0.50 (55%) in r²SCAN+rVV10, 0.35 (39%) in optB88-vdW and 0.16 (18%) in RPBE. On average rev-vdW-DF2 put the 7 from the gas 0.56 eV (77%) too low, the 5 splittings on the surface 0.29 eV (31%) too low and the 3 recombinations 0.28 eV (22%) too high. In rev-vdW-DF2, 29 differences between them of over 0.2 eV (0.87 on average) were 58% off, and 86% had the right sign. So rev-vdW-DF2 missed our pass mark (0.2 eV and 25%, with differences under 50% off and 85% right in sign). RPBE met it. Trends between faces are barely tested. No measured case had a halogen, a precursor or a large ligand, or was on Mo or a silicide.", "In all 26 whole reactions that were checked against tabulated enthalpies (of metal halides, carbonyls and RuO₄), all four methods put the way from the gaseous precursor to the film too far uphill, by a mean 1.6 to 1.9 eV a molecule (47% to 57% of the mean size). Their spread doesn't show this error, and how it's shared among the steps is unknown.", "A random 162 steps were searched again on PET-MAD alone, about three times as hard and from another seed. In rev-vdW-DF2 its top was over 0.1 eV lower (about 14% of a typical barrier) in 24, and that much higher in 11. Only 10 of the lower ones were converged saddles that lead to the products, and those were at most 0.5 eV lower.", "As a test of the program alone, VASP made r²SCAN+rVV10 single points on the same structures for 1099 steps of smaller fragments without spin. Its barriers differed from our DFT code's by a mean 0.004 eV (0.6% of their mean size), and by at most 0.03."], "outcome": "The top is a saddle that was converged on DFT's forces, with a negative curvature along its mode. DFT relaxations from its two sides gave the structures before and after it. Those could stop at 0.05 eV/Å, so either may be a shelf and no true minimum.", "top_above_the_reactants_eV": {"rev-vdW-DF2": 0.05, "r²SCAN+rVV10": 0.06, "optB88-vdW": 0.07, "RPBE": 0.07, "range": "0.02 eV, of values near zero (0.02 eV without RPBE)"}, "reaction_energy_eV": {"rev-vdW-DF2": -0.18, "r²SCAN+rVV10": -0.21, "optB88-vdW": -0.15, "RPBE": -0.16, "range": "0.06 eV, 34% of their mean size (0.06 eV without RPBE)", "signs": "agree"}, "rates": {"about": "By transition-state theory, at kT/h over the highest in free energy of the top and the two sides, with no tunnelling, diffusion or count of equivalent paths. Where two fragments meet, a constant is per site, and is to be multiplied by both coverages. The adsorbate's atoms vibrate harmonically on a rigid slab, with imaginary modes and those under 50 cm⁻¹ raised to that, which understates the entropy of what is loosely bound.", "°C": [200, 300, 400], "forward": {"rev-vdW-DF2_zero_point_change_to_the_top_eV": -0.04, "rev-vdW-DF2_prefactor_over_the_top_at_300_°C_per_s": "8.9e+12", "log10_rate_constant_per_s": {"rev-vdW-DF2": [12.8, 12.9, 12.9], "r²SCAN+rVV10": [12.8, 12.9, 12.9], "optB88-vdW": [12.6, 12.7, 12.8], "RPBE": [12.7, 12.8, 12.8], "range": [0.2, 0.2, 0.1], "range_without_RPBE": [0.2, 0.2, 0.1]}}, "backward": {"rev-vdW-DF2_zero_point_change_to_the_top_eV": -0.03, "rev-vdW-DF2_prefactor_over_the_top_at_300_°C_per_s": "9.8e+12", "log10_rate_constant_per_s": {"rev-vdW-DF2": [10.8, 11.2, 11.5], "r²SCAN+rVV10": [10.4, 10.9, 11.3], "optB88-vdW": [10.9, 11.3, 11.6], "RPBE": [10.9, 11.3, 11.6], "range": [0.5, 0.4, 0.3], "range_without_RPBE": [0.5, 0.4, 0.3]}}}, "in_rev-vdW-DF2": {"apart": {"AlHF*": "Al to 2 Al and 2 Ni; H to 1 Ni", "AlF*": "Al to 2 Al and 2 Ni", "H*": "H to 1 Al and 2 Ni"}, "along_the_path": {"before": {"eV_against_the_top_on_the_structures_mesh": -0.06, "parting_Al1–H3_Å": 1.88, "bonded": "Al to 2 Al and 2 Ni; H to 1 Ni"}, "top": {"eV_against_the_top_on_the_structures_mesh": 0.0, "parting_Al1–H3_Å": 2.44, "bonded": "Al to 2 Al and 2 Ni; H to 1 Ni"}, "after": {"eV_against_the_top_on_the_structures_mesh": -0.14, "parting_Al1–H3_Å": 3.12, "bonded": "Al to 2 Al and 2 Ni; H to 2 Ni"}}, "at_the_top": {"bonds_to_the_slab_Å": {"Al1–Ni(s)": [2.32, 2.36], "Al1–Al(s)": [2.78, 2.82], "H3–Ni(s)": [1.54]}, "own_bonds_Å": {"Al1–F2": 1.66}, "bader_charge_e": 0.38, "bader_charges_e": {"Al1": 1.61, "F2": -0.87, "H3": -0.35}, "work_function_eV": {"clean": 4.89, "with_it": 5.25}, "d_band_centre_of_the_bonded_atoms_when_clean_eV": -1.53, "largest_move_of_a_slab_atom_Å": 0.18, "wavenumbers_cm-1": "298i 70 88 155 187 230 373 827 1643", "structure_Å": "Al1 0.00 0.00 1.77; F2 0.00 0.08 3.43; H3 0.89 2.20 1.23; Al(s) -1.73 1.26 -0.07; Al(s) 1.76 -1.17 -0.03; Ni(s) -0.80 -1.11 -0.11; Ni(s) 0.87 1.28 -0.01"}}, "run_times": ["a search for a fragment's poses with the learned potential PET-MAD (67 atoms): 125 s on 16 vCPUs (AMD EPYC).", "a search for a step's saddles with the learned potential PET-MAD (67 atoms): 987 s on 16 vCPUs (AMD EPYC).", "rev-vdW-DF2 search for a saddle and its ends in our DFT code, with the learned potential PET-MAD choosing the steps (67 atoms): 236 s on 16 vCPUs (AMD EPYC).", "rev-vdW-DF2 relaxation of a slab in our DFT code (64 atoms): 23 s on 16 vCPUs (AMD EPYC).", "rev-vdW-DF2 single point on a slab in our DFT code, with a search for lower electronic states, 3 runs (64 to 67 atoms): 11 to 243 s each on 16 vCPUs (AMD EPYC).", "r²SCAN+rVV10 single point on a slab in our DFT code, with a search for lower electronic states, 2 runs (64 to 67 atoms): 71 to 117 s each on 16 vCPUs (AMD EPYC).", "optB88-vdW single point on a slab in our DFT code, with a search for lower electronic states, 2 runs (64 to 67 atoms): 18 to 36 s each on 16 vCPUs (AMD EPYC).", "RPBE single point on a slab in our DFT code, with a search for lower electronic states, 2 runs (64 to 67 atoms): 17 to 38 s each on 16 vCPUs (AMD EPYC).", "searches for saddles and their ends with a learned potential, and not DFT (67 atoms): 20 s on one shared H100.", "rev-vdW-DF2 force constants of an adsorbate by finite differences in our DFT code (67 atoms): 213 s on 16 vCPUs (AMD EPYC)."]}